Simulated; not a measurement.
{"formula": "Sc5Ni4Ga", "space_group": "P4/mmm", "property": "plasma frequency and Fermi velocity", "method": {"name": "r²SCAN", "program": "The DFT code and BoltzTraP2 26.3.1", "known_error": "In our tests on 28 metals, its plasma frequencies missed the measured ones by 13% in the median and were mostly too high, most of all in the magnets Fe and FeSn, at 1.7 and 2.6 times the measured."}, "notes": ["BoltzTraP2 interpolated the bands from 330 irreducible k-points. The sums over the Fermi surface are at 300 K, without spin–orbit coupling. The plasma frequency is Drude's, unscreened. All electrons are taken to have one mean free path λ, which isn't calculated. Correlations that make electrons heavier are left out."], "values": {"plasma_frequency_eV": 5.13, "rms_fermi_velocity_1e5_m_per_s": 5.09, "resistivity_times_mean_free_path_1e-16_ohm_m2": 9.87, "lowest_plasma_frequency_eV": 4.51, "highest_plasma_frequency_eV": 5.41, "resistivity_times_mean_free_path_along_best_axis_1e-16_ohm_m2": 8.83, "resistivity_times_mean_free_path_along_worst_axis_1e-16_ohm_m2": 12.9}, "structure": {"cell": {"a": 3.167, "c": 16.152}, "sites": [["Sc", "1a", 0, 0, 0], ["Sc", "2g", 0, 0, 0.1945], ["Sc", "2g", 0, 0, 0.3875], ["Ni", "2h", 0.5, 0.5, 0.0972], ["Ni", "2h", 0.5, 0.5, 0.2935], ["Ga", "1d", 0.5, 0.5, 0.5]], "relaxed_in": "r²SCAN", "starting_structure": "a calculated one from the Alexandria database"}, "ground_state": {"method": "r²SCAN", "program": "dft", "energy_above_hull_meV_per_atom": 15, "magnetic_order": "none"}, "notes_on_the_results": {"notes": ["The plasma frequency is 5.41 eV in the ab plane and 4.51 along c, with a root mean square of 5.13. On their own k-mesh, these sums have 0.63 states per eV and atom at the Fermi level.", "The resistivity times λ is 8.83 × 10⁻¹⁶ Ω m² in the ab plane and 12.9 along c, with a harmonic mean of 9.87."]}, "run_times": {"this_property": ["r²SCAN single point with band energies (10 atoms, 324 k-points, bands at 63 k-points): 19 s on 4 vCPUs (AMD EPYC).", "r²SCAN single point with band energies, 4 runs (10 atoms, 324 k-points): from 8 s (bands at 144 k-points) to 13 s (bands at 320 k-points) on 16 vCPUs (AMD EPYC), summing to 45 s.", "BoltzTraP2, band interpolation and Boltzmann transport, 3 runs (10 atoms, 9 bands): from 7 s (63 irreducible k-points) to 9 s (330 irreducible k-points) on 4 vCPUs (AMD EPYC), summing to 24 s.", "Together these used 15 vCPU-minutes."]}}